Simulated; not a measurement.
{"formula": "Ni2Se2BrCl", "space_group": "Pmm2", "property": "magnetic ground state among collinear orders", "method": {"name": "r²SCAN+rVV10", "program": "dft", "known_error": "On oxides and halides that come out as metals without a U in our tests, it told rightly whether a magnet has a net moment or is an antiferromagnet in 25 of 44, and gave moments to 32 of 38 that have no magnetic order. Its competing phases and elements may have used any of our builds. Put on one zero, their energies agreed within 0.13 meV per atom in nine of ten, but about one magnetic run in fifty ended in another state."}, "notes": ["The moments are spins alone, and a site's is that within a sphere whose radius is about 0.4 of its atom's shortest bond.", "A label such as Ni1 counts that element's sites, in the structure's order.", "Plain r²SCAN's moments in the antiferromagnetic metals that we tested were about right where the measured ones are large, but 1 to 2 μB too high where those are about 2 μB or less. Plain r²SCAN also gives moments, small or large, to many metals that have no magnetic order.", "Without a U, r²SCAN+rVV10 can turn an insulating oxide or halide with moments into a metal."], "caution": "Some of these results are doubtful; see the notes after them.", "structure": {"cell": {"a": 3.371, "b": 5.071, "c": 7.061}, "sites": [["Ni", "1a", 0, 0, 0], ["Ni", "1d", 0.5, 0.5, 0.2609], ["Se", "1b", 0, 0.5, 0.0317], ["Se", "1c", 0.5, 0, 0.2296], ["Br", "1b", 0, 0.5, 0.5002], ["Cl", "1c", 0.5, 0, 0.7835]], "relaxed_in": "r²SCAN+rVV10", "starting_structure": "a calculated one, made by putting other elements into a structure from the Materials Project or the Crystallography Open Database and relaxing it with the learned potential PET-OMat"}, "values": {"magnetic_order": "antiferromagnetic", "kind_of_order_is_decided_in_this_method": true, "net_moment_μB_per_formula_unit": 0.0, "site_moments_μB": {"Ni1": [0.5, -0.5], "Ni2": [0.52, -0.52]}, "list_of_orders": [{"order": "the ground state's order (spins opposed in all of the Ni1–Ni1 pairs at 3.37 Å, half of the Ni1–Ni2 pairs at 3.56 Å, all of the Ni1–Ni1 pairs at 5.06 Å, all of the Ni2–Ni2 pairs at 5.06 Å, none of the Ni1–Ni1 pairs at 7.08 Å and none of the Ni2–Ni2 pairs at 7.08 Å)", "energy_meV_per_magnetic_atom": -12.7}, {"order": "spins opposed in all of the Ni1–Ni1 pairs at 3.37 Å, half of the Ni1–Ni2 pairs at 3.56 Å, all of the Ni1–Ni1 pairs at 5.06 Å, all of the Ni2–Ni2 pairs at 5.06 Å, all of the Ni1–Ni1 pairs at 7.08 Å and none of the Ni2–Ni2 pairs at 7.08 Å", "energy_meV_per_magnetic_atom": -12.0}, {"order": "spins opposed in none of the Ni1–Ni1 pairs at 3.37 Å, half of the Ni1–Ni2 pairs at 3.56 Å, all of the Ni1–Ni1 pairs at 5.06 Å, all of the Ni2–Ni2 pairs at 5.06 Å, none of the Ni1–Ni1 pairs at 7.08 Å and none of the Ni2–Ni2 pairs at 7.08 Å", "energy_meV_per_magnetic_atom": -10.2}, {"order": "parallel spins (0.2 μB on Ni)", "energy_meV_per_magnetic_atom": 0}]}, "ground_state": {"method": "r²SCAN+rVV10", "program": "dft", "energy_above_hull_meV_per_atom": 109}, "notes_on_the_results": {"notes": ["By their coarse meshes of k-points, the list's energies can be several meV off.", "Spins are opposed in all of the Ni1–Ni1 pairs at 3.37 Å and in all of the Ni2–Ni2 pairs at 3.37 Å. The spins form alternating (110) layers, 2.8 Å apart. The pairs that Se bridges at over 140° are Ni–Se–Ni at 5.07 Å (170°), all opposed.", "This is the lowest state found from 17 collinear starts. The list's distances and energies, per Ni, are from rougher runs with fewer k-points, on the structure relaxed from parallel spins. With the two compared states relaxed and with the full k-points, this state lies 16.9 meV per Ni below parallel spins. The list leaves out further states, from −8.7 up."]}}